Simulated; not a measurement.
{"formula": "CsNO3", "space_group": "P3_1", "property": "surface energy and band edges", "of": {"face": "(0 0 0 1)", "terminations": ["Cs (out of CsO), with CsO at 0.31 Å beneath it as cut", "Cs, with O (out of CsO) at 0.14 Å and 2 O at 0.54 Å beneath it as cut"]}, "method": {"name": "r²SCAN on a slab", "program": "dft"}, "notes": ["The cut isn't flat, but goes round some atoms.", "The cut breaks 24.4 Cs–O (3.15 to 3.57 Å) bonds per nm², for the two new faces together.", "The slab's two sides differ, so its energy and stress are their means, and any pair of numbers is in the order of the terminations.", "The slab is bare and stoichiometric. A learned potential (PET-OMat) chose its cut.", "The remaining notes are on the crystal's structure and ground state.", "The gap in r²SCAN is typically 20 to 30% too narrow, by our tests."], "caution": "Some of these results are doubtful; see the notes after them.", "values": {"mean_surface_energy_J_per_m2": null, "ionisation_energy_eV": null, "electron_affinity_eV": null}, "structure": {"cell": {"a": 10.881, "c": 7.709}, "sites": [["Cs", "3a", 0.0988, 0.2208, 0], ["Cs", "3a", 0.1099, 0.5548, 0.3496], ["Cs", "3a", 0.4455, 0.2296, 0.3709], ["N", "3a", 0.0963, 0.8981, 0.1346], ["N", "3a", 0.1358, 0.5978, 0.8249], ["N", "3a", 0.4673, 0.2269, 0.9029], ["O", "3a", 0.0132, 0.2347, 0.4285], ["O", "3a", 0.0687, 0.8173, 0.2617], ["O", "3a", 0.0761, 0.4678, 0.7979], ["O", "3a", 0.1018, 0.6475, 0.9511], ["O", "3a", 0.1099, 0.1059, 0.3773], ["O", "3a", 0.2326, 0.6825, 0.7237], ["O", "3a", 0.4221, 0.3088, 0.9417], ["O", "3a", 0.4228, 0.1488, 0.7724], ["O", "3a", 0.5601, 0.2232, -0.0025]], "relaxed_in": "r²SCAN", "starting_structure": "a calculated one from the Materials Project", "slab": {"atoms": 135, "thickness_A": 23.1, "surface_cell": {"a": 10.88, "b": 10.88, "gamma": 120.0}}}, "ground_state": {"method": "r²SCAN", "program": "dft", "energy_above_hull_meV_per_atom": 0, "magnetic_order": "none"}, "notes_on_the_results": {"notes": ["As cut, the slab has an electric field inside, from a polar cut or from charge that passes between its sides, and it wasn't relaxed. Another termination of this face needn't have one. Such a field tilts a slab's levels, and makes its energy depend on its thickness. So its figures are unreliable, and none is given as a value."], "on_the_method": {"known_error": "None applies, since it gives no value."}}, "run_times": {"this_property": ["The learned potential PET-OMat, first guess at the structure, which DFT may not use (45 atoms): 14 s on 4 vCPUs (Intel Xeon).", "The learned potential PET-OMat, screening and relaxations of candidate slabs, 5 runs: from 4.2 min (at most 128 atoms, 1 face) to 16 min (at most 200 atoms, 10 faces) on 16 vCPUs, summing to 41 min.", "r²SCAN single point, 28 runs: from 14 s (45 atoms, 18 k-points) to 12 min (135 atoms, 25 k-points, cell with vacuum) on 16 vCPUs, summing to 61 min.", "r²SCAN single point (45 atoms, 16 k-points): 48 s on 4 vCPUs (Intel Xeon).", "r²SCAN relaxation in a fixed cell, 8 runs (cell with vacuum): from 77 s (135 atoms, 3 k-points, 6 steps) to 3.0 min (90 atoms, 6 k-points, 10 steps) on 16 vCPUs, summing to 14 min.", "r²SCAN single point with band energies, 4 runs (135 atoms, 6 k-points, cell with vacuum): from 2.3 min (bands at 11 k-points) to 3.9 min (bands at 17 k-points) on 16 vCPUs, summing to 13 min.", "r²SCAN single point with band energies (45 atoms, 9 k-points, bands at 1 k-point): 29 s on 4 vCPUs (Intel Xeon).", "HSE06 single point with band energies (45 atoms, 9 k-points, bands at 2 k-points): 64 s on 16 vCPUs (Intel Xeon).", "HSE06 single point, 4 runs (90 atoms, cell with vacuum): from 1.9 min (4 k-points) to 4.4 min (2 k-points) on 16 vCPUs, summing to 12 min.", "Together these used 38 vCPU-hours.", "These runs were for 8 cuts of its faces together."]}}